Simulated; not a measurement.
{"material": "amorphous SiO₂/largely crystalline HfO₂ with an oxide layer of 50% Al and 50% Po", "family": "dipole layers between amorphous silica and largely crystalline hafnia", "design": {"dopant": "Al", "codopant": "Po", "share": 50}, "added_cations_1e14_per_cm2": {"Al": 3.63, "Po": 3.63}, "method": "Learned potentials made this structure. NEP89 quenched the two films, and PET-MAD relaxed them, and then, with every mass set to 25 u, melted the middle of the stack at 5000 K, held it at 3200 K for 4.5 ps, cooled it to 1400 K in 9 ps and then to 100 K, and relaxed it. r²SCAN at 500 eV (PAW, Γ point, dipole correction) then relaxed it for up to 12 steps, towards 0.12 eV/Å. Atoms tagged 0 stayed where the potentials put them, and those tagged 2 moved as one body. The undoped stacks' and crystalline oxides' values were calculated beforehand in the DFT code, with the same PAW files. A threshold shift is the vacuum step of a blank, which is the same stack with a layer of HfO₂, less this stack's.", "check_against_measurements": "This method missed its check: for six elements, differences between mean shifts were 0.32 V off, where 0.25 was allowed and predicting no change gives 0.44. That supports a large change's direction, and not its size. The other quantities are unchecked. Measured with Al alone, in other stacks: +40 mV for each 10¹⁴/cm² (Suarez-Segovia et al., IEEE Electron Device Letters), and +0.12 V for 0.56 nm of its oxide (Zheng et al., IEEE Transactions on Electron Devices, 2022). No measured shift was compared for Po.", "limits": "There is no silicon channel, gate metal or fixed charge, and the layer was put at the interface by hand. The potentials have no explicit long-range electrostatics. PET-MAD's energies favour large dipoles more than r²SCAN's do, so it probably exaggerates differences between layers. The slab's free faces can set its gap. The melt's height is fixed by an assumed volume for each oxide, which the added thickness mostly repeats.", "note": "This is one small glass. Its step scatters from glass to glass by 0.6 to 1.2 V, depending on the layer, so only the mean of many is a prediction. A state's shares are as the DFT code divides it among the atoms, and another division would give other shares.", "zero_of_the_shifts": "The blank only adds HfO₂ to HfO₂, which should shift nothing, yet its vacuum step lies 0.26 ± 0.05 V from that of the stack with no layer, for an unknown cause. So the zero of these shifts is unsure by about that much, and those from the blank were mostly more negative than the measured ones.", "threshold_shift_of_all_cells_V": {"mean": -0.625, "standard_error": 0.078, "cells": 123, "mean_from_the_stack_with_no_layer": -0.358}, "r2SCAN": {"vacuum_step_hafnia_less_silica_eV": -1.409, "slab_gap_eV": 2.743, "highest_filled_state_shares": {"O": 0.93, "Si": 0.01, "Hf": 0.02, "Po": 0.03, "Al": 0.01}, "lowest_empty_state_shares": {"O": 0.45, "Si": 0.02, "Hf": 0.01, "Po": 0.51, "Al": 0.0}, "threshold_shift_V": -0.519, "largest_force_left_eV_per_angstrom": 0.045, "dopants": {"Al": {"effective_coordination_number": 4.38, "oxygen_bond_angstrom": 1.819, "share_of_its_oxygens_on_Si": 0.17, "share_of_its_oxygens_on_Hf": 0.72}, "Po": {"effective_coordination_number": 3.44, "oxygen_bond_angstrom": 2.052, "share_of_its_oxygens_on_Si": 0.33, "share_of_its_oxygens_on_Hf": 0.5}}, "Si_O_Si_bridges": 42, "oxygens_on_one_Si": 13, "O_O_bonds": 0}, "structure_from_the_learned_potentials": {"cell_angstrom": [10.5, 10.5, 29.0], "elements": "O O O O Si O O Si Si Si O O Si O O O O Si Si O O O O O Si Si O Si O O O O O Si Si Si O Si Si Si Si O O O O O O Si O O O O O O O O O O Si Si Si O O Si O O Si O O O Si O O O O O Hf O O Hf O O O O Hf O O O O O O O Hf O Hf O Hf O O Hf O O Hf Hf Hf Hf O Hf Hf O O Hf O O Hf O O O O O O Hf Hf O Hf O O O O O Hf Hf Hf O O Hf O Hf O O Hf O O O Po O Al O O Po O O O Al Po Al O O O Po O O O Al O O", "tags": "1011010000011000100100010110010101111111100011011001010111101110100100012111122221221221111122111222111211122112121221212111211212122222122112221111111111111111111111", "positions_angstrom": [[1.742, 0.68, 11.73], [8.428, 9.501, 7.379], [1.254, 2.333, 9.561], [3.15, 2.945, 18.256], [6.46, 1.243, 5.903], [6.369, 8.552, 12.013], [7.334, 5.438, 5.62], [0.918, 10.482, 6.417], [5.293, 10.36, 8.147], [8.407, 6.592, 6.078], [3.147, 2.494, 5.986], [8.819, 9.74, 18.274], [7.126, 7.648, 10.901], [2.041, 4.934, 5.956], [6.105, 4.55, 7.869], [6.341, 0.931, 7.495], [5.287, 0.146, 9.738], [0.314, 2.493, 8.229], [7.405, 8.448, 8.075], [1.808, 9.271, 10.012], [0.814, 1.424, 7.139], [8.409, 8.034, 5.248], [5.873, 8.886, 7.686], [4.298, 4.904, 10.209], [0.693, 5.272, 6.824], [4.783, 8.536, 12.484], [5.791, 1.949, 11.898], [3.574, 0.929, 6.031], [9.287, 2.164, 8.623], [5.4, 2.699, 9.461], [3.861, 0.274, 7.507], [4.198, 7.032, 12.085], [2.281, 0.068, 5.519], [0.446, 9.26, 9.141], [1.034, 7.098, 12.534], [8.935, 5.21, 11.203], [2.902, 4.588, 16.005], [0.414, 6.45, 9.518], [9.113, 1.237, 9.946], [9.953, 4.536, 18.922], [2.299, 9.669, 11.502], [7.872, 6.982, 7.57], [10.147, 10.115, 5.468], [5.003, 0.852, 5.233], [3.908, 9.623, 11.652], [10.166, 7.862, 9.28], [0.218, 3.897, 7.488], [5.993, 1.486, 10.321], [8.311, 6.695, 11.444], [9.927, 5.966, 6.053], [1.153, 6.205, 8.051], [6.053, 6.575, 10.352], [7.592, 0.254, 5.242], [1.549, 5.801, 13.327], [3.555, 4.084, 7.996], [7.562, 1.137, 10.264], [10.077, 7.495, 13.139], [5.552, 4.92, 12.567], [1.024, 2.049, 11.176], [6.264, 4.364, 6.238], [4.975, 5.849, 11.316], [9.897, 10.361, 9.663], [9.835, 5.256, 9.853], [4.898, 4.13, 8.91], [7.684, 4.133, 10.893], [6.743, 2.852, 5.788], [3.355, 4.049, 6.371], [0.63, 3.297, 14.771], [0.94, 9.397, 7.621], [4.732, 4.597, 5.682], [8.635, 9.6, 5.77], [7.554, 8.581, 9.671], [4.658, 9.546, 21.952], [8.499, 0.892, 20.103], [6.309, 8.618, 17.747], [0.722, 4.34, 20.125], [7.067, 5.85, 19.668], [7.427, 0.8, 23.712], [2.129, 9.544, 21.746], [0.887, 2.546, 23.334], [7.427, 7.802, 23.723], [4.681, 8.891, 14.032], [7.427, 4.295, 23.718], [4.984, 4.3, 23.76], [4.301, 0.958, 17.689], [4.984, 7.794, 23.763], [4.662, 2.548, 21.947], [6.067, 4.05, 20.05], [2.671, 1.302, 16.438], [0.79, 8.03, 19.854], [3.323, 4.494, 20.138], [8.203, 10.091, 14.889], [6.132, 2.547, 23.341], [9.906, 9.546, 21.955], [7.17, 9.325, 19.466], [9.555, 4.616, 12.572], [4.588, 7.601, 18.463], [4.985, 0.799, 23.763], [7.378, 6.055, 21.763], [6.131, 9.546, 23.344], [0.308, 3.401, 17.993], [5.996, 7.625, 19.988], [1.722, 3.09, 16.421], [0.882, 6.047, 23.337], [1.777, 2.592, 19.69], [9.923, 7.998, 18.252], [3.127, 0.897, 20.068], [3.544, 7.796, 22.232], [6.126, 6.047, 23.344], [8.492, 7.58, 19.793], [5.58, 2.763, 17.966], [8.791, 7.798, 22.245], [5.337, 0.196, 16.277], [7.377, 9.548, 21.759], [6.91, 2.181, 19.728], [4.661, 6.049, 21.944], [10.239, 4.3, 23.765], [1.057, 9.217, 17.659], [2.18, 7.8, 23.71], [8.731, 4.387, 20.102], [9.907, 6.05, 21.951], [1.79, 6.189, 19.727], [2.047, 9.657, 19.539], [0.645, 0.906, 19.291], [3.547, 4.298, 22.229], [1.47, 3.257, 12.073], [5.434, 5.652, 18.336], [2.134, 2.549, 21.746], [8.016, 2.624, 15.129], [2.18, 4.294, 23.703], [5.846, 8.774, 15.667], [3.549, 0.797, 22.229], [8.795, 4.299, 22.244], [10.24, 0.798, 23.763], [9.91, 2.55, 21.951], [0.886, 9.544, 23.336], [1.793, 7.376, 15.576], [8.797, 0.798, 22.241], [2.18, 0.795, 23.7], [9.515, 7.492, 16.428], [9.082, 8.208, 14.696], [2.131, 6.053, 21.75], [10.238, 7.795, 23.767], [7.382, 2.552, 21.757], [7.265, 3.628, 16.755], [5.9, 0.501, 19.355], [9.524, 0.903, 18.41], [9.871, 1.84, 11.266], [0.062, 6.015, 18.541], [6.946, 3.465, 12.667], [4.447, 7.414, 16.334], [8.434, 4.956, 17.874], [2.854, 6.399, 18.05], [4.57, 4.117, 18.89], [9.584, 1.097, 14.831], [2.999, 6.301, 16.259], [10.19, 1.211, 16.717], [7.2, 7.634, 14.811], [3.603, 9.55, 18.178], [2.023, 9.351, 15.814], [1.809, 8.558, 12.588], [3.285, 7.83, 20.117], [0.264, 9.697, 14.849], [0.718, 4.27, 13.266], [8.126, 2.244, 18.052], [1.184, 6.637, 10.929]]}, "structure_after_r2SCAN": {"cell_angstrom": [10.5, 10.5, 29.0], "elements": "O O O O Si O O Si Si Si O O Si O O O O Si Si O O O O O Si Si O Si O O O O O Si Si Si O Si Si Si Si O O O O O O Si O O O O O O O O O O Si Si Si O O Si O O Si O O O Si O O O O O Hf O O Hf O O O O Hf O O O O O O O Hf O Hf O Hf O O Hf O O Hf Hf Hf Hf O Hf Hf O O Hf O O Hf O O O O O O Hf Hf O Hf O O O O O Hf Hf Hf O O Hf O Hf O O Hf O O O Po O Al O O Po O O O Al Po Al O O O Po O O O Al O O", "tags": "1011010000011000100100010110010101111111100011011001010111101110100100012111122221221221111122111222111211122112121221212111211212122222122112221111111111111111111111", "positions_angstrom": [[1.809, 0.732, 11.701], [8.428, 9.501, 7.379], [1.277, 2.353, 9.538], [3.511, 3.22, 18.118], [6.46, 1.243, 5.903], [6.439, 8.609, 11.978], [7.334, 5.438, 5.62], [0.918, 10.482, 6.417], [5.293, 10.36, 8.147], [8.407, 6.592, 6.078], [3.147, 2.494, 5.986], [9.179, 10.0, 18.179], [7.18, 7.652, 10.903], [2.041, 4.934, 5.956], [6.105, 4.55, 7.869], [6.341, 0.931, 7.495], [5.318, 0.152, 9.728], [0.314, 2.493, 8.229], [7.405, 8.448, 8.075], [1.842, 9.318, 9.987], [0.814, 1.424, 7.139], [8.409, 8.034, 5.248], [5.873, 8.886, 7.686], [4.322, 4.941, 10.206], [0.693, 5.272, 6.824], [4.866, 8.621, 12.462], [5.78, 1.933, 11.895], [3.574, 0.929, 6.031], [9.287, 2.164, 8.623], [5.416, 2.715, 9.48], [3.861, 0.274, 7.507], [4.287, 7.096, 12.128], [2.281, 0.068, 5.519], [0.461, 9.275, 9.144], [1.144, 7.17, 12.488], [8.99, 5.224, 11.258], [3.139, 4.846, 15.856], [0.446, 6.462, 9.524], [9.138, 1.252, 9.959], [10.323, 4.805, 18.806], [2.373, 9.728, 11.454], [7.872, 6.982, 7.57], [10.147, 10.115, 5.468], [5.003, 0.852, 5.233], [3.98, 9.672, 11.591], [10.192, 7.873, 9.307], [0.218, 3.897, 7.488], [6.011, 1.488, 10.317], [8.342, 6.701, 11.487], [9.927, 5.966, 6.053], [1.153, 6.205, 8.051], [6.101, 6.576, 10.376], [7.592, 0.254, 5.242], [1.67, 5.894, 13.296], [3.555, 4.084, 7.996], [7.589, 1.165, 10.309], [10.193, 7.609, 13.064], [5.549, 4.91, 12.561], [1.072, 2.089, 11.15], [6.264, 4.364, 6.238], [4.995, 5.88, 11.327], [9.911, 10.37, 9.677], [9.874, 5.277, 9.894], [4.898, 4.13, 8.91], [7.751, 4.122, 10.975], [6.743, 2.852, 5.788], [3.355, 4.049, 6.371], [0.847, 3.415, 14.711], [0.94, 9.397, 7.621], [4.732, 4.597, 5.682], [8.635, 9.6, 5.77], [7.595, 8.575, 9.663], [5.065, 9.823, 21.825], [8.892, 1.19, 19.977], [6.626, 8.94, 17.606], [1.108, 4.606, 20.0], [7.452, 6.124, 19.544], [7.834, 1.077, 23.585], [2.536, 9.821, 21.619], [1.294, 2.823, 23.207], [7.834, 8.079, 23.596], [4.823, 9.099, 13.984], [7.834, 4.572, 23.591], [5.391, 4.577, 23.633], [4.628, 1.25, 17.558], [5.39, 8.071, 23.636], [5.07, 2.825, 21.82], [6.447, 4.329, 19.926], [2.999, 1.548, 16.311], [1.167, 8.298, 19.746], [3.715, 4.756, 20.01], [8.432, 10.332, 14.86], [6.539, 2.824, 23.214], [10.312, 9.823, 21.828], [7.523, 9.6, 19.344], [9.678, 4.677, 12.601], [4.949, 7.863, 18.328], [5.392, 1.076, 23.636], [7.785, 6.332, 21.636], [6.538, 9.823, 23.217], [0.647, 3.656, 17.877], [6.374, 7.897, 19.843], [2.023, 3.316, 16.31], [1.289, 6.324, 23.21], [2.163, 2.857, 19.577], [10.289, 8.26, 18.152], [3.513, 1.174, 19.918], [3.951, 8.074, 22.104], [6.534, 6.324, 23.217], [8.864, 7.85, 19.67], [5.953, 3.046, 17.845], [9.198, 8.075, 22.118], [5.652, 0.538, 16.113], [7.784, 9.825, 21.632], [7.291, 2.46, 19.62], [5.068, 6.326, 21.817], [10.646, 4.577, 23.638], [1.406, 9.472, 17.534], [2.587, 8.077, 23.583], [9.119, 4.655, 19.99], [10.314, 6.327, 21.824], [2.159, 6.452, 19.616], [2.427, 9.917, 19.417], [1.026, 1.17, 19.171], [3.954, 4.575, 22.102], [1.545, 3.31, 12.017], [5.823, 5.92, 18.192], [2.541, 2.826, 21.619], [8.294, 2.818, 15.06], [2.587, 4.571, 23.576], [6.131, 9.09, 15.552], [3.956, 1.074, 22.102], [9.202, 4.576, 22.116], [10.647, 1.075, 23.636], [10.317, 2.827, 21.824], [1.292, 9.821, 23.209], [2.106, 7.626, 15.476], [9.204, 1.075, 22.114], [2.587, 1.072, 23.573], [9.802, 7.725, 16.352], [9.325, 8.439, 14.641], [2.538, 6.33, 21.623], [10.645, 8.072, 23.64], [7.789, 2.83, 21.63], [7.627, 3.892, 16.668], [6.282, 0.782, 19.249], [9.887, 1.163, 18.315], [9.921, 1.864, 11.268], [0.435, 6.282, 18.426], [6.898, 3.442, 12.653], [4.766, 7.672, 16.221], [8.79, 5.22, 17.774], [3.217, 6.639, 17.933], [4.956, 4.398, 18.768], [9.836, 1.321, 14.763], [3.314, 6.552, 16.146], [10.524, 1.427, 16.612], [7.446, 7.895, 14.734], [3.952, 9.824, 18.028], [2.302, 9.586, 15.679], [1.928, 8.618, 12.55], [3.67, 8.1, 19.98], [0.528, 9.899, 14.754], [0.853, 4.365, 13.21], [8.495, 2.515, 17.937], [1.281, 6.676, 10.894]]}, "run_times": ["melt and quench of 2 cells with the learned potential PET-MAD, 64 runs (166 atoms): 2,505 to 5,119 s each on 4 vCPUs (AMD EPYC, Intel Xeon).", "r²SCAN relaxation, 127 runs (166 atoms): 404 to 3,787 s each on 16 vCPUs (AMD EPYC, Intel Xeon).", "HSE06 single point, 4 runs (166 atoms): 652 to 1,815 s each on 16 vCPUs (AMD EPYC, Intel Xeon)."]}